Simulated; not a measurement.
{"formula": "GdHIBr", "space_group": "P6_3mc", "property": "refractive index and optical absorption", "method": {"name": "r²SCAN+rVV10 by independent particles, moved to HSE06's gap, without excitons, local fields, phonons or spin–orbit coupling", "program": "dft", "known_error": "We have no test on magnets, and in our tests on 54 other crystals with direct gaps over 1.2 eV, it missed the refractive index measured below the gap by 3% on average."}, "notes": ["In a magnet one shift for all transitions is crude, and those within an ion's own shell, which colour many such crystals, are missing. Local fields would lower the index and the absorption most for light polarised perpendicular to its layers. In our tests on four layered semiconductors, that index less the one within the layers was 0.2 to 0.6 too high, so a large birefringence may be half the real one, and a small one many times too small or of the wrong sign. If p, d or f levels of I form a band edge, spin–orbit coupling mixes them, which can brighten a weak or forbidden transition, though not one that parity forbids. r²SCAN+rVV10 misplaces the f levels of Gd, so the transitions from or to them are unreliable.", "Spin–orbit coupling, which is left out, narrows the band gap by an estimated 0.38 eV, and may move the onsets by as much.", "The onsets rest on HSE06's gap, which is too narrow in such halides, and leave out excitons, which lower a real edge and so take back part of that error. In our tests on five, that gap lay from 1.5 eV under the measured edge of absorption to 0.3 above it.", "The remaining notes are on the crystal's structure and ground state.", "The gap of a halide in r²SCAN+rVV10 is typically 25 to 35% too narrow, by our tests.", "With spin–orbit coupling a gap in r²SCAN+rVV10 is usually too narrow, so it needn't be nearer the real one than the gap without.", "r²SCAN+rVV10 can choose the wrong magnetic order, or give one to a crystal that really has none."], "caution": "The crystal's structure or ground state is in some doubt; see the notes after the results.", "structure": {"cell": {"a": 3.946, "c": 14.706}, "sites": [["Gd", "2a", 0, 0, 0], ["H", "2b", "1/3", "2/3", 0.0022], ["I", "2b", "1/3", "2/3", 0.6463], ["Br", "2b", "1/3", "2/3", 0.3719]], "relaxed_in": "r²SCAN+rVV10", "starting_structure": "a calculated one from the Open Quantum Materials Database"}, "values": {"refractive_index_at_long_wavelengths": 2.14, "electronic_permittivity": 4.59, "refractive_index_at_589_nm": 2.21, "refractive_index_at_589_nm_by_polarisation": {"across c": 2.22, "along c": 2.17}, "birefringence_at_long_wavelengths": 0.045, "birefringence_at_589_nm": 0.055, "abbe_number": 25, "onset_of_direct_absorption_at_1_per_μm_eV": 4.29, "onset_above_band_gap_eV": 0.17, "onset_of_direct_absorption_at_10_per_μm_eV": 4.89, "direct_absorption_at_589_nm_per_μm": 0, "efficiency_of_an_ideal_solar_cell_0.5_μm_thick_by_direct_absorption_percent": 0.0}, "ground_state": {"method": "r²SCAN+rVV10", "program": "dft", "energy_above_hull_meV_per_atom": 5, "magnetic_order": "antiferromagnetic"}, "notes_on_the_results": {"notes": ["Every transition is moved up by 1.27 eV, which makes the least direct gap 4.21 eV, as in HSE06. The band gap in HSE06 is 4.12 eV, and without phonons nothing is absorbed between the two.", "The transition across r²SCAN+rVV10's least direct gap is weak: its Kane energy 2|p|²/m is 0.03 eV, as a mean over polarisations (0.04 across c and 0.00 along c). That is summed over the 4 transitions within about 0.03 eV of the lowest. The first transition at that point whose mean Kane energy is 1 eV or more lies 0.99 eV higher.", "The polarisations' onsets lie close together: their spread, from where one reaches 1 per μm to where all do, is 0.04 eV.", "Up to 11 eV, the mean ε₂, smoothed by 0.1 eV, has peaks of 7.6 at 7.2 eV and 8.2 at 7.9 eV.", "The remaining notes are on the crystal's structure and ground state.", "The ground state's band edges weren't searched for again with spin–orbit coupling, so its gap with that may be too wide."]}, "run_times": {"this_property": ["HSE06 single point with band energies (32 atoms, 8 k-points, bands at 5 k-points, spin-polarised): 3.0 min on 32 vCPUs (Intel Xeon).", "r²SCAN+rVV10 single point with independent-particle optics (32 atoms, 108 k-points, 412 bands, k·p interpolation between the k-points, spin-polarised): 11 min on 16 vCPUs (Intel Xeon).", "r²SCAN+rVV10 single point with independent-particle optics (32 atoms, 108 k-points, 1 k-point for the optics, 160 empty bands, spin-polarised): 2.5 min on 16 vCPUs (AMD EPYC).", "Together these used 5.3 vCPU-hours."]}}